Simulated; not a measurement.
{"formula": "MgIn2S4", "space_group": "Imma", "property": "relaxed structure and ground state", "method": {"name": "RPBE", "program": "dft", "in_general": "The crystal is relaxed with density functional theory in a plane-wave PAW code, using RPBE, a GGA functional, with spin. DFT starts from a learned potential's guess (PET-MAD or PET-OMat) where that lies near the starting structure, and from the starting structure too where the guess goes far. A few collinear magnetic orders are tried wherever a moment survives, and the relaxation keeps the starting symmetry unless such an order lowers it. All this is at 0 K, for perfectly ordered crystals, without zero-point energy, spin–orbit coupling, a Hubbard U or long-range dispersion forces.", "caveats": ["The real crystal is a cubic spinel that is mostly inverse, with Mg and In mixed on the octahedral sites. This is an ordered model of the wholly inverse one, in Imma, whose a and b axes lie at 45° to the cube's."]}, "structure": {"cell": {"a": 7.797, "b": 7.733, "c": 10.929}, "sites": [["Mg", "4a", 0, 0, 0], ["In", "4c", 0.25, 0.25, 0.25], ["In", "4e", 0, 0.25, 0.6152], ["S", "8h", 0, 0.0126, 0.2412], ["S", "8i", 0.2276, 0.25, 0.0086]], "relaxed_in": "RPBE", "starting_structure": "a guess, made by putting its elements into the structure of NiFe2O4 from the Materials Project", "before_relaxation": {"space_group": "Imma", "cell": {"a": 7.584, "b": 7.587, "c": 10.657}, "sites": [["Mg", "4a", 0, 0, 0], ["In", "4c", 0.25, 0.25, 0.25], ["In", "4e", 0, 0.25, 0.6225], ["S", "8h", 0, 0.0135, 0.2477], ["S", "8i", 0.2404, 0.25, 0.0084]]}}, "values": {"volume_Å3_per_atom": 23.53, "density_g_per_cm3": 3.85, "formation_energy_eV_per_atom": -0.766, "band_gap_eV": 0.85, "least_direct_gap_eV": 0.85, "magnetic_order": "none"}, "notes_on_the_results": {"notes": ["Relaxed MgIn₂S₄: space group Imma, 14 atoms in the primitive cell, 23.53 Å³ per atom, 3.85 g/cm³", "Neighbours: Mg has 6 S (4 at 2.63 and 2 at 2.64 Å) [MgS₆ octahedron, angles 85 to 95°]. In1 has 6 S (2 at 2.64 and 4 at 2.68 Å) [InS₆ octahedron, angles 85 to 95°]. In2 has 4 S (2 at 2.52 and 2 at 2.57 Å) [InS₄ tetrahedron, angles 105 to 115°]. S1 has 3 In (1 at 2.57 and 2 at 2.68 Å) and 1 Mg at 2.64 Å. S2 has 2 In at 2.52 and 2.64 Å and 2 Mg at 2.63 Å. The shortest Mg–Mg distance is 3.87 Å, Mg–In 3.87 Å and In–In 3.90 Å.", "Formation energy: −0.766 eV per atom, from hcp Mg (space group P6_3/mmc), tetragonal In (space group I4/mmm) and orthorhombic S₈ (space group Fddd).", "Magnetism: no moments survive from a start with parallel spins.", "Band gap (RPBE): 0.85 eV, direct, at Γ."]}, "run_times": {"this_calculation": ["The learned potential PET-MAD, first guess at the structure, which DFT may not use (14 atoms): 12 s on 4 vCPUs (Intel Xeon).", "RPBE single point, 2 runs (14 atoms): 7 s (3×3×3 k-mesh, spin-polarised) and 9 s (5×5×5 k-mesh) on 4 vCPUs (AMD EPYC).", "RPBE relaxation, 2 runs (14 atoms): 7 s (72 k-points, 2 steps) and 11 s (3×3×3 k-mesh, 6 steps) on 4 vCPUs (AMD EPYC).", "RPBE single point with band energies (14 atoms, 72 k-points, bands at 92 k-points): 8 s on 16 vCPUs (AMD EPYC).", "RPBE single point with band energies (14 atoms, 72 k-points, bands at 33 k-points): 8 s on 4 vCPUs (AMD EPYC).", "Together these used 5.7 vCPU-minutes."]}}